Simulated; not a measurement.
{"formula": "BaYSi4N7", "space_group": "P6_3mc", "property": "electric field gradients and quadrupole couplings", "method": {"name": "r²SCAN", "program": "dft", "known_error": "In our tests on 74 crystals, 83 quadrupole couplings of various elements lay typically 10% from the measured ones, and within 25% four times in five, though small ones can be far off."}, "notes": ["The gradients are for atoms at rest. Vzz is the tensor's principal value of largest size. A coupling is the size of eQVzz/h, for the isotope's tabulated quadrupole moment Q (Stone, IAEA, INDC(NDS)-0833, 2021). A site's number counts its element's sites in the structure's order.", "The remaining notes are on the crystal's structure and ground state.", "The gap in r²SCAN is typically 20 to 30% too narrow, by our tests."], "structure": {"cell": {"a": 6.058, "c": 9.87}, "sites": [["Ba", "2b", "1/3", "2/3", 0], ["Y", "2b", "1/3", "2/3", 0.3733], ["Si", "2a", 0, 0, 0.4516], ["Si", "6c", 0.1742, 0.8258, 0.6832], ["N", "2a", 0, 0, 0.2605], ["N", "6c", 0.1524, 0.8476, 0.5113], ["N", "6c", 0.4874, 0.5126, 0.7355]], "relaxed_in": "r²SCAN", "starting_structure": "a calculated one from the Materials Project"}, "values": {"sites": {"Ba": {"Vzz_1e21_V_per_m2": -0.11, "asymmetry": 0.0, "isotope": "137Ba", "quadrupole_coupling_size_MHz": 0.627, "highest_NQR_line_MHz": 0.313}, "Y": {"Vzz_1e21_V_per_m2": -1.4, "asymmetry": 0.0}, "Si1": {"Vzz_1e21_V_per_m2": 4.11, "asymmetry": 0.0}, "Si2": {"Vzz_1e21_V_per_m2": 5.76, "asymmetry": 0.29}, "N1": {"Vzz_1e21_V_per_m2": -0.6, "asymmetry": 0.0, "Vzz_axis": "along c (towards a neighbouring Si)", "isotope": "14N", "quadrupole_coupling_size_MHz": 0.294, "highest_NQR_line_MHz": 0.221}, "N2": {"Vzz_1e21_V_per_m2": 2.91, "asymmetry": 0.15, "Vzz_axis": "at 47° to its shortest bond (to Si)", "isotope": "14N", "quadrupole_coupling_size_MHz": 1.44, "highest_NQR_line_MHz": 1.13}, "N3": {"Vzz_1e21_V_per_m2": 3.57, "asymmetry": 0.22, "Vzz_axis": "at right angles to c", "isotope": "14N", "quadrupole_coupling_size_MHz": 1.77, "highest_NQR_line_MHz": 1.42}}}, "ground_state": {"method": "r²SCAN", "program": "dft", "energy_above_hull_meV_per_atom": 0, "magnetic_order": "none"}, "notes_on_the_results": {"notes": ["By Löwdin's projections, N1's p orbital along the axis of Vzz holds 1.47 electrons, and the two across it 1.47 each on average; N2's p orbital along the axis of Vzz holds 1.42 electrons, and the two across it 1.56 each on average; N3's p orbital along the axis of Vzz holds 1.40 electrons, and the two across it 1.56 each on average. These counts move charge from anions to cations, so they compare only between sites with like neighbours, and to about 0.03 electron. In our tests an imbalance of under 0.2 electron followed the gradient poorly."]}, "run_times": {"this_property": ["r²SCAN single point with electric field gradients (26 atoms, 144 k-points): 15 s on 4 vCPUs (AMD EPYC).", "r²SCAN single point (26 atoms, 144 k-points): 24 s on 4 vCPUs (AMD EPYC).", "Together these used 2.6 vCPU-minutes."]}}